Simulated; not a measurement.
{"material": "amorphous SiO₂/largely crystalline HfO₂ with an oxide layer of 75% Sr and 25% Ge", "family": "dipole layers between amorphous silica and largely crystalline hafnia", "design": {"dopant": "Ge", "codopant": "Sr", "share": 75}, "added_cations_1e14_per_cm2": {"Ge": 1.81, "Sr": 5.44}, "method": "Learned potentials made this structure. NEP89 quenched the two films, and PET-MAD relaxed them, and then, with every mass set to 25 u, melted the middle of the stack at 5000 K, held it at 3200 K for 4.5 ps, cooled it to 1400 K in 9 ps and then to 100 K, and relaxed it. r²SCAN at 500 eV (PAW, Γ point, dipole correction) then relaxed it for up to 12 steps, towards 0.12 eV/Å. Atoms tagged 0 stayed where the potentials put them, and those tagged 2 moved as one body. The undoped stacks' and crystalline oxides' values were calculated beforehand in the DFT code, with the same PAW files. A threshold shift is the vacuum step of a blank, which is the same stack with a layer of HfO₂, less this stack's.", "check_against_measurements": "This method missed its check: for six elements, differences between mean shifts were 0.32 V off, where 0.25 was allowed and predicting no change gives 0.44. That supports a large change's direction, and not its size. The other quantities are unchecked. No measured shift was compared for Ge. Measured with Sr alone, in other stacks: the most negative of five caps of unknown dose (Kirsch et al., Applied Physics Letters, 2008), whose shifts were 0.25 to 0.6 V in size (Sivasubramani et al., VLSI Symposium 2007).", "limits": "There is no silicon channel, gate metal or fixed charge, and the layer was put at the interface by hand. The potentials have no explicit long-range electrostatics. PET-MAD's energies favour large dipoles more than r²SCAN's do, so it probably exaggerates differences between layers. The slab's free faces can set its gap. The melt's height is fixed by an assumed volume for each oxide, which the added thickness mostly repeats.", "note": "This is one small glass. Its step scatters from glass to glass by 0.6 to 1.2 V, depending on the layer, so only the mean of many is a prediction. A state's shares are as the DFT code divides it among the atoms, and another division would give other shares.", "zero_of_the_shifts": "The blank only adds HfO₂ to HfO₂, which should shift nothing, yet its vacuum step lies 0.26 ± 0.05 V from that of the stack with no layer, for an unknown cause. So the zero of these shifts is unsure by about that much, and those from the blank were mostly more negative than the measured ones.", "threshold_shift_of_all_cells_V": {"mean": -0.923, "standard_error": 0.083, "cells": 128, "mean_from_the_stack_with_no_layer": -0.659}, "r2SCAN": {"vacuum_step_hafnia_less_silica_eV": -1.239, "slab_gap_eV": 3.861, "highest_filled_state_shares": {"O": 0.95, "Si": 0.02, "Hf": 0.02, "Sr": 0.01, "Ge": 0.0}, "lowest_empty_state_shares": {"O": 0.38, "Si": 0.0, "Hf": 0.61, "Sr": 0.0, "Ge": 0.0}, "threshold_shift_V": -0.76, "largest_force_left_eV_per_angstrom": 1.559, "dopants": {"Ge": {"effective_coordination_number": 4.44, "oxygen_bond_angstrom": 1.799, "share_of_its_oxygens_on_Si": 0.0, "share_of_its_oxygens_on_Hf": 1.0}, "Sr": {"effective_coordination_number": 5.22, "oxygen_bond_angstrom": 2.527, "share_of_its_oxygens_on_Si": 0.43, "share_of_its_oxygens_on_Hf": 0.68}}, "Si_O_Si_bridges": 46, "oxygens_on_one_Si": 6, "O_O_bonds": 0}, "HSE06_on_that_structure": {"vacuum_step_hafnia_less_silica_eV": -1.383, "slab_gap_eV": 4.93}, "structure_from_the_learned_potentials": {"cell_angstrom": [10.5, 10.5, 29.0], "elements": "O O O O Si O O Si O O O Si O O Si O O Si O O O O O O O O O O Si O Si O Si O O Si O Si O O O O Si O Si O O Si O O Si Si Si O O Si O O O O O Si Si O Si Si O Si Si Si O O O O O O O O O O O Hf Hf O Hf Hf O O O O O O O O O O O O O Hf O Hf O Hf O O O Hf O O O O Hf O O O O O Hf O Hf O Hf Hf Hf Hf Hf Hf Hf Hf O O O Hf Hf O O Hf O O O Hf O Hf O Sr O O O O Ge O O Sr O O Sr Sr Sr Ge O Sr", "tags": "101111010100111100110011010010011000100010010101010101110000000101001001112111112221212111222121222222121211122211112212112111112122122222221112111111111111111111", "positions_angstrom": [[1.446, 2.108, 9.67], [8.316, 8.392, 5.395], [2.14, 0.511, 16.215], [9.863, 1.472, 11.283], [2.546, 2.092, 10.91], [8.937, 3.977, 12.068], [6.318, 6.711, 5.216], [3.977, 6.946, 12.89], [1.421, 1.264, 5.47], [6.043, 0.176, 10.408], [6.534, 1.057, 5.895], [5.37, 5.598, 5.908], [3.707, 9.659, 9.975], [4.553, 5.292, 9.608], [8.642, 8.963, 11.451], [7.398, 2.093, 11.411], [9.181, 1.003, 5.536], [1.27, 0.757, 8.767], [7.628, 9.964, 12.291], [4.957, 5.806, 12.205], [0.269, 9.429, 5.671], [5.67, 9.144, 5.703], [8.257, 7.508, 11.982], [3.09, 7.365, 9.026], [2.613, 5.385, 7.511], [7.086, 5.401, 10.887], [7.86, 4.992, 8.072], [8.038, 2.604, 7.253], [5.614, 5.973, 10.693], [3.978, 0.631, 5.671], [2.709, 4.539, 6.127], [9.497, 5.879, 10.278], [3.854, 8.116, 10.25], [3.137, 3.019, 6.424], [5.168, 0.045, 7.968], [8.206, 8.943, 8.295], [0.857, 10.118, 9.814], [0.126, 0.5, 6.054], [1.202, 4.577, 5.535], [2.591, 0.856, 7.84], [2.632, 3.452, 11.674], [9.595, 8.329, 7.717], [6.825, 8.054, 5.978], [5.402, 7.584, 10.36], [2.78, 1.459, 6.339], [3.956, 1.657, 10.134], [8.992, 4.563, 5.733], [8.581, 5.748, 11.903], [10.44, 6.802, 5.742], [5.628, 1.036, 13.051], [10.389, 5.257, 6.215], [0.445, 0.253, 11.284], [3.793, 6.082, 8.352], [10.146, 9.464, 11.898], [9.204, 3.409, 9.58], [6.608, 0.696, 11.839], [3.939, 5.173, 5.239], [8.042, 10.459, 7.73], [7.034, 8.044, 7.606], [0.086, 0.824, 7.666], [4.993, 6.322, 7.309], [9.786, 8.22, 6.101], [7.77, 4.099, 6.723], [8.339, 9.025, 9.878], [9.235, 4.966, 8.942], [4.713, 0.348, 9.525], [6.305, 4.276, 6.064], [5.329, 0.082, 6.345], [8.878, 2.748, 11.027], [7.97, 1.132, 6.618], [10.423, 5.112, 7.85], [3.124, 7.628, 11.628], [4.735, 8.019, 13.795], [2.96, 7.032, 17.211], [5.655, 7.092, 23.73], [1.764, 9.548, 18.453], [4.483, 2.252, 17.788], [6.902, 3.541, 18.849], [4.666, 3.651, 20.234], [4.514, 9.895, 17.113], [8.417, 1.84, 21.967], [1.697, 8.837, 23.356], [4.284, 0.088, 22.256], [7.137, 6.629, 18.775], [9.531, 3.59, 22.256], [6.004, 5.249, 19.661], [5.696, 5.335, 21.774], [8.444, 6.842, 15.848], [1.682, 1.852, 18.679], [7.654, 5.627, 13.442], [8.097, 7.086, 23.782], [2.845, 0.088, 23.78], [3.168, 5.338, 21.968], [1.594, 4.673, 18.583], [0.404, 7.09, 23.728], [9.791, 3.634, 20.175], [5.655, 3.588, 23.731], [0.447, 8.836, 21.771], [2.845, 3.588, 23.784], [1.697, 5.338, 23.356], [8.096, 0.087, 23.78], [6.949, 8.837, 23.357], [7.059, 0.595, 19.149], [1.697, 1.836, 23.356], [4.298, 0.383, 19.89], [0.445, 5.338, 21.77], [9.378, 2.048, 17.944], [0.421, 8.622, 19.675], [4.532, 6.792, 20.048], [3.168, 1.839, 21.967], [8.419, 8.837, 21.967], [8.417, 5.339, 21.966], [9.31, 5.443, 14.711], [8.951, 3.642, 15.447], [1.593, 8.168, 15.16], [10.138, 8.119, 17.828], [8.096, 3.589, 23.783], [5.695, 1.83, 21.774], [2.272, 6.289, 15.503], [0.445, 1.829, 21.772], [3.033, 6.044, 18.839], [10.028, 5.993, 12.893], [6.948, 1.836, 23.358], [3.226, 0.486, 18.047], [0.914, 9.385, 16.531], [0.021, 5.421, 19.553], [0.035, 1.841, 19.611], [7.813, 3.169, 16.995], [4.282, 3.589, 22.26], [5.653, 1.925, 19.615], [2.845, 7.088, 23.781], [5.696, 8.836, 21.773], [9.881, 10.466, 19.993], [9.534, 0.089, 22.255], [6.948, 5.338, 23.358], [3.168, 8.838, 21.966], [0.405, 3.59, 23.726], [4.283, 7.09, 22.257], [5.655, 0.089, 23.729], [0.404, 0.088, 23.728], [4.754, 5.1, 18.046], [8.298, 0.164, 17.54], [9.559, 7.156, 20.185], [9.534, 7.089, 22.254], [7.264, 1.378, 16.448], [7.132, 8.013, 14.158], [9.773, 10.326, 16.186], [1.583, 6.987, 19.843], [2.864, 6.056, 13.618], [1.87, 0.833, 11.874], [4.599, 3.792, 16.868], [6.091, 3.822, 15.948], [9.3, 5.491, 17.962], [5.774, 8.849, 19.095], [0.648, 5.28, 15.531], [7.628, 8.773, 17.454], [4.0, 10.215, 14.727], [1.014, 3.011, 16.539], [1.381, 5.44, 11.514], [8.508, 7.144, 17.639], [3.186, 4.247, 15.974], [6.248, 3.622, 13.289]]}, "structure_after_r2SCAN": {"cell_angstrom": [10.5, 10.5, 29.0], "elements": "O O O O Si O O Si O O O Si O O Si O O Si O O O O O O O O O O Si O Si O Si O O Si O Si O O O O Si O Si O O Si O O Si Si Si O O Si O O O O O Si Si O Si Si O Si Si Si O O O O O O O O O O O Hf Hf O Hf Hf O O O O O O O O O O O O O Hf O Hf O Hf O O O Hf O O O O Hf O O O O O Hf O Hf O Hf Hf Hf Hf Hf Hf Hf Hf O O O Hf Hf O O Hf O O O Hf O Hf O Sr O O O O Ge O O Sr O O Sr Sr Sr Ge O Sr", "tags": "101111010100111100110011010010011000100010010101010101110000000101001001112111112221212111222121222222121211122211112212112111112122122222221112111111111111111111", "positions_angstrom": [[1.458, 2.11, 9.66], [8.316, 8.392, 5.395], [2.026, -0.056, 15.857], [9.923, 1.53, 11.337], [2.563, 2.114, 10.894], [8.733, 3.957, 12.006], [6.318, 6.711, 5.216], [3.774, 7.014, 12.872], [1.421, 1.264, 5.47], [5.982, 0.07, 10.408], [6.534, 1.057, 5.895], [5.37, 5.598, 5.908], [3.615, 9.702, 9.945], [4.48, 5.337, 9.66], [8.686, 8.993, 11.439], [7.426, 2.005, 11.185], [9.181, 1.003, 5.536], [1.27, 0.757, 8.767], [7.651, 9.976, 12.264], [4.901, 5.962, 12.267], [0.269, 9.429, 5.671], [5.67, 9.144, 5.703], [8.29, 7.537, 11.912], [3.097, 7.42, 8.92], [2.613, 5.385, 7.511], [7.016, 5.493, 10.834], [7.86, 4.992, 8.072], [8.038, 2.604, 7.253], [5.537, 6.047, 10.738], [3.978, 0.631, 5.671], [2.709, 4.539, 6.127], [9.451, 5.887, 10.256], [3.775, 8.152, 10.197], [3.137, 3.019, 6.424], [5.168, 0.045, 7.968], [8.206, 8.943, 8.295], [0.846, 10.132, 9.822], [0.126, 0.5, 6.054], [1.202, 4.577, 5.535], [2.591, 0.856, 7.84], [2.608, 3.467, 11.667], [9.595, 8.329, 7.717], [6.825, 8.054, 5.978], [5.326, 7.65, 10.366], [2.78, 1.459, 6.339], [3.977, 1.687, 10.122], [8.992, 4.563, 5.733], [8.525, 5.764, 11.84], [10.44, 6.802, 5.742], [5.723, 1.097, 12.993], [10.389, 5.257, 6.215], [0.476, 0.285, 11.294], [3.793, 6.082, 8.352], [10.174, 9.506, 11.924], [9.281, 3.408, 9.546], [6.637, 0.682, 11.755], [3.939, 5.173, 5.239], [8.042, 10.459, 7.73], [7.034, 8.044, 7.606], [0.086, 0.824, 7.666], [4.993, 6.322, 7.309], [9.786, 8.22, 6.101], [7.77, 4.099, 6.723], [8.387, 9.093, 9.867], [9.235, 4.966, 8.942], [4.68, 0.348, 9.513], [6.305, 4.276, 6.064], [5.329, 0.082, 6.345], [8.885, 2.738, 10.964], [7.97, 1.132, 6.618], [10.423, 5.112, 7.85], [2.987, 7.628, 11.529], [4.442, 8.146, 13.766], [2.332, 6.856, 16.86], [5.224, 7.018, 23.443], [1.503, 9.269, 18.228], [4.163, 2.016, 17.53], [6.482, 3.451, 18.611], [4.226, 3.552, 19.945], [4.401, 9.702, 17.044], [7.986, 1.766, 21.681], [1.266, 8.763, 23.069], [3.852, 0.015, 21.97], [6.729, 6.473, 18.494], [9.1, 3.516, 21.97], [5.552, 5.139, 19.377], [5.264, 5.261, 21.487], [8.044, 6.826, 15.703], [1.404, 1.646, 18.199], [7.591, 5.717, 13.329], [7.665, 7.012, 23.496], [2.414, 0.014, 23.494], [2.737, 5.265, 21.682], [1.25, 4.538, 18.48], [-0.027, 7.016, 23.441], [9.42, 3.539, 19.906], [5.224, 3.514, 23.445], [0.016, 8.762, 21.484], [2.414, 3.514, 23.497], [1.265, 5.264, 23.069], [7.665, 0.014, 23.494], [6.518, 8.763, 23.071], [6.737, 0.571, 18.959], [1.266, 1.762, 23.07], [3.92, 0.246, 19.693], [0.014, 5.265, 21.483], [9.164, 2.073, 17.684], [0.051, 8.512, 19.411], [4.118, 6.722, 19.76], [2.737, 1.765, 21.681], [7.988, 8.763, 21.68], [7.985, 5.265, 21.679], [9.194, 5.492, 14.657], [8.316, 3.702, 15.094], [0.343, 7.255, 15.041], [9.887, 7.822, 17.626], [7.665, 3.516, 23.497], [5.264, 1.756, 21.488], [1.832, 5.748, 15.271], [0.014, 1.755, 21.485], [2.603, 5.99, 18.587], [9.962, 5.906, 12.803], [6.517, 1.762, 23.072], [2.934, 0.188, 17.816], [0.669, 8.893, 16.298], [-0.372, 5.313, 19.28], [-0.149, 1.824, 19.287], [7.522, 3.124, 16.796], [3.851, 3.515, 21.974], [5.274, 1.816, 19.359], [2.414, 7.014, 23.495], [5.265, 8.762, 21.487], [9.543, 10.463, 19.53], [9.102, 0.015, 21.968], [6.517, 5.264, 23.072], [2.737, 8.764, 21.68], [-0.026, 3.516, 23.439], [3.852, 7.016, 21.971], [5.224, 0.015, 23.443], [-0.027, 0.014, 23.441], [4.275, 4.977, 17.76], [8.139, 0.112, 17.509], [9.13, 7.064, 19.892], [9.102, 7.015, 21.968], [7.127, 1.262, 16.278], [6.874, 7.906, 13.91], [9.743, 10.208, 16.226], [1.193, 6.889, 19.665], [2.63, 6.076, 13.507], [1.908, 0.851, 11.867], [4.214, 3.578, 16.665], [5.723, 3.644, 15.805], [8.903, 5.298, 17.651], [5.569, 8.758, 18.966], [0.334, 4.549, 15.204], [7.509, 8.733, 17.504], [4.3, 10.477, 14.726], [0.569, 2.187, 15.889], [1.304, 5.426, 11.385], [8.161, 7.019, 17.471], [2.812, 3.869, 15.706], [6.535, 3.548, 13.366]]}, "run_times": ["melt and quench of 2 cells with the learned potential PET-MAD, 64 runs (162 atoms): 2,434 to 6,188 s each on 4 vCPUs (AMD EPYC, Intel Xeon).", "r²SCAN relaxation, 128 runs (162 atoms): 106 to 1,242 s each on 16 vCPUs (AMD EPYC, Intel Xeon).", "HSE06 single point, 4 runs (162 atoms): 413 to 866 s each on 16 vCPUs (AMD EPYC, Intel Xeon)."]}